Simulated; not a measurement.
{"formula": "RbNi(CN)2Br", "space_group": "I4/mmm", "property": "refractive index and optical absorption", "method": {"name": "r²SCAN by independent particles, moved to HSE06's gap, without excitons, local fields, phonons or spin–orbit coupling", "program": "dft", "known_error": "We have no test on magnets, and in our tests on 54 other crystals with direct gaps over 1.2 eV, it missed the refractive index measured below the gap by 3% on average."}, "notes": ["In a magnet one shift for all transitions is crude, and those within an ion's own shell, which colour many such crystals, are missing.", "The onsets share the error of HSE06's gap. In our tests on 44 magnetic insulators of 3d metals, HSE06 missed the measured gap, mostly an edge of absorption, by 0.7 eV on average, and was usually too wide.", "The remaining notes are on the crystal's structure and ground state.", "r²SCAN can choose the wrong magnetic order, or give one to a crystal that really has none."], "caution": "Some of these results are doubtful; see the notes after them.", "values": {"refractive_index_at_long_wavelengths": 1.77, "electronic_permittivity": 3.15, "refractive_index_at_589_nm": 1.83, "refractive_index_at_589_nm_by_polarisation": {"across c": 1.79, "along c": 1.89}, "birefringence_at_long_wavelengths": 0.042, "birefringence_at_589_nm": 0.104, "abbe_number": 18, "onset_of_direct_absorption_at_1_per_μm_eV": 3.83, "onset_above_band_gap_eV": 0.24, "onset_of_direct_absorption_at_10_per_μm_eV": 3.83, "direct_absorption_at_589_nm_per_μm": 0, "efficiency_of_an_ideal_solar_cell_0.5_μm_thick_by_direct_absorption_percent": 0.2}, "structure": {"cell": {"a": 7.068, "c": 11.517}, "sites": [["Rb", "4d", 0, 0.5, 0.25], ["Ni", "2a", 0, 0, 0], ["Ni", "2b", 0, 0, 0.5], ["C", "8h", 0.183, 0.183, 0], ["N", "8h", 0.2992, 0.2992, 0], ["Br", "4e", 0, 0, 0.2714]], "relaxed_in": "r²SCAN", "starting_structure": "a calculated one from the Materials Project"}, "ground_state": {"method": "r²SCAN", "program": "dft", "energy_above_hull_meV_per_atom": 178, "magnetic_order": "antiferromagnetic"}, "notes_on_the_results": {"notes": ["Every transition is moved up by 1.89 eV, which makes the least direct gap 3.83 eV, as in HSE06. The band gap in HSE06 is 3.59 eV, and without phonons nothing is absorbed between the two.", "The transition across r²SCAN's least direct gap is weak: its Kane energy 2|p|²/m is 0.74 eV, as a mean over polarisations (0.02 across c and 2.2 along c). The first transition at that point whose mean Kane energy is 1 eV or more lies 2.91 eV higher. But absorption is strong just above that gap, so the transition across the least direct gap doesn't describe the edge.", "The polarisations' onsets lie close together: their spread, from where one reaches 1 per μm to where all do, is 0.02 eV.", "Up to 11 eV, the mean ε₂, smoothed by 0.1 eV, has peaks of 1.9 at 6.6 eV, 4.9 at 9.2 eV and 3.5 at 10.2 eV.", "The order of its spins splits polarisations that the given structure makes alike, so the spread of the onsets is unsure, and the birefringence may owe something to that order.", "The remaining notes are on the crystal's structure and ground state.", "Without a U, the gap in r²SCAN of a compound with moments on an open d shell can be several times too narrow."]}, "run_times": {"this_property": ["HSE06 single point with band energies (28 atoms, 15 k-points, bands at 6 k-points, spin-polarised): 80 s on 16 vCPUs (AMD EPYC).", "r²SCAN single point with independent-particle optics (28 atoms, 64 k-points, 234 bands, k·p interpolation between the k-points, spin-polarised): 2.1 min on 16 vCPUs (AMD EPYC).", "r²SCAN single point with independent-particle optics (28 atoms, 64 k-points, 1 k-point for the optics, 65 empty bands, spin-polarised): 39 s on 16 vCPUs (AMD EPYC).", "Together these used 65 vCPU-minutes."]}}